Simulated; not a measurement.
{"formula": "La2Ru2In3", "space_group": "P-1", "property": "optical response and colour of a metal", "method": {"name": "r²SCAN", "program": "dft", "known_error": "In our tests on 21 metals, its reflectance near 633 nm missed the measured one by 4 percentage points in the median, but by 19 to 28 in copper, TiN and AuAl₂, and in an earlier test by 38 in VN."}, "notes": ["The spectrum is that of independent particles, without local fields or spin–orbit coupling. The free electrons' damping isn't calculated, but taken as 0.1 eV. The transitions between bands are smeared by 0.1 eV, and their lifetimes, which would smooth peaks and dips, are left out.", "A reflectance is a flat surface's at normal incidence, and the colour is that of its mirror reflection in daylight. They and ε are means over polarisations. The film is free-standing and has that mean ε, and the sunlight is AM1.5G. The sphere is far smaller than the wavelength, and a value for a range is a mean over photon energy.", "r²SCAN misplaces the f levels of La, so the transitions from or to them are unreliable.", "The lowest plasmon is taken as the first energy at which ε₁ rises through zero with an ε₂ under 2, or under 5 if that zero is sharp. The strongest peak of energy loss can lie far higher. Over 8 eV ε₁ often grazes zero, so the plasmon can be many eV wide, and another zero could have counted. Its energy hasn't been tested against measurement."], "caution": "The crystal's structure or ground state is in some doubt; see the notes after the results.", "structure": {"cell": {"a": 4.417, "b": 5.314, "c": 7.749, "alpha": 70.63, "beta": 77.83, "gamma": 75.1}, "sites": [["La", "2i", 0.4031, 0.5352, 0.7745], ["Ru", "2i", 0.4127, 0.0696, 0.203], ["In", "1a", 0, 0, 0], ["In", "2i", 0.1052, 0.1827, 0.5657]], "relaxed_in": "r²SCAN", "starting_structure": "a calculated one from the Alexandria database"}, "values": {"unscreened_plasma_energy_of_free_electrons_eV": 2.47, "least_unscreened_plasma_energy_over_polarisations_eV": 1.89, "polarisation_of_plasmon_and_onset": "in the direction in which the crystal conducts best", "lowest_plasmon_eV": 12.53, "interband_onset_eV": null, "reflectance_percent": {"450 nm": 50, "550 nm": 53, "633 nm": 52, "650 nm": 53}, "permittivity_at_633_nm": {"ε1": 6.8, "ε2": 24}, "interband_ε2": {"0.5 eV": 30, "0.75 eV": 29, "1 eV": 27, "1.25 eV": 23, "1.5 eV": 24, "2 eV": 24, "3 eV": 16, "5 eV": 8.8}, "colour_CIELAB": {"L*": 77, "a*": 0, "b*": 2, "C*": 2}, "sunlight_absorbed_by_an_opaque_piece_percent": 48, "daylight_through_a_10_nm_film_percent": 20, "width_of_hyperbolic_range_eV": 0.0, "absorption_of_a_small_sphere_in_water_um2_per_um3": {"400 to 700 nm": 13, "700 to 1350 nm": 4.3}, "mean_interband_ε2_from_800_to_2500_nm": 27}, "ground_state": {"method": "r²SCAN", "program": "dft", "energy_above_hull_meV_per_atom": 46, "magnetic_order": "none"}, "notes_on_the_results": {"notes": ["The free electrons' plasma energy is 2.47 eV (3.1 at 17° from a, 2.2 nearly perpendicular to the ac plane and 1.9 at 27° from c). The plasmon is given for light polarised in the direction in which the crystal conducts best. That polarisation's ε₁ first rises through zero at 0.53 eV, but with an ε₂ of 38 that is too damped to count as a plasmon. The lowest zero that is sharp, or has little loss, is the plasmon at 12.53 eV.", "Up to 8 eV, the mean ε₂ of the transitions between bands has a local peak of 33 at 0.6 eV. For light polarised in the direction in which the crystal conducts best, the ε₂ of the transitions between bands is already over 1 at 0.3 eV, the lowest energy that is looked at, so no onset is given. A clear window, in which it stays under 1 just above the plasmon, is looked for only where the plasmon lies under 5 eV.", "At 633 nm, depending on the polarisation, the reflectance runs from 49 to 59%, a contrast of 10 points.", "The absorption of a small sphere of it in water has no strong, clear peak between 0.5 and 5 eV, but rises to 59 μm² per μm³ by 5 eV. The sphere's plasmon needs ε₁ near −3.5 and a small ε₂.", "From 1.99 eV to 4.11 eV, ε₁ is negative for one polarisation and positive for another, and that is the widest of several such stretches. But to count as hyperbolic it has to be larger in size than ε₂ in both, and no such range is 0.05 eV wide. Within that stretch it comes nearest at 2.28 eV, where ε is −3.6 + 22i at 15° from a and 8.6 + 23i at 31° from c.", "The remaining notes are on the crystal's structure and ground state.", "Another structure of this formula, one built by analogy with a form of Ce₂Ru₂In₃, in space group Pnma, lies 10 meV per atom below the crystal."]}, "run_times": {"this_property": ["r²SCAN single point with independent-particle optics (7 atoms, 384 k-points, 96-point k-mesh for the optics, 128 bands, k·p interpolation between the k-points): 48 s on 16 vCPUs (AMD EPYC)."]}}